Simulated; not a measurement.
{"formula": "CaCu2O4", "space_group": "I4_1/a", "property": "point defect", "of": {"defect": "Gd on Ca's site"}, "method": {"name": "r²SCAN supercell at one k-point, searched from several starting structures in PBEsol, relaxed in VASP, given its energies by single points in our DFT code, corrected for its size, and set against HSE06's band edges, with the 4f electrons of Gd held in the core, as many as Gd³⁺ has, but only in VASP", "program": "VASP 6.6.1 for the supercells' structures, with our DFT code for their energies, our DFT code for the band edges and the permittivity, and pydefect 0.10.1 for the correction", "known_error": "This sort of defect wasn't checked systematically, but donors' levels deeper than 0.1 eV were 0.4 eV from measured ones on average, and anion vacancies' 0.6 eV; any level at which the 4f shell of Gd gains or loses an electron is missing, and so is any charge that needs one; formation energies were 0.5 eV off for Schottky and Frenkel pairs, nearly all in halides, and a like calculation of neutral oxygen vacancies was 0.8 eV off. All those tests but the oxygen vacancies' had VASP's energies for the supercells, and not our DFT code's. The cells weren't relaxed again in our DFT code, which would usually change the energies only slightly."}, "notes": ["Charges from +1 to −1 were calculated, in a supercell of 84 atoms whose images lie 10.2 Å apart. There, at one mean-value k-point, away from Γ, VASP relaxed ten defect structures with PBEsol, and then, with r²SCAN, the best at each charge that the defect held. A relaxation stops, often at its first step in the second functional, once it is predicted to gain under 4 meV more in the first or 8 meV in the second, and that gain is counted. One that runs out of steps may have up to 50 meV left. The size correction (after Kumagai and Oba) uses a static permittivity of 10.1 to 14.5 by axis.", "Only the nearest neighbours are listed, so longer bonds may be left out.", "The remaining notes are on the crystal's structure and ground state.", "In our tests on oxides and fluorides of Cu or Ag that is beyond divalent, the gap in r²SCAN was typically 45 to 65% narrower than HSE06's, which may itself be too wide."], "caution": "Some of these results are doubtful; see the notes after them.", "values": {"host_band_gap_eV": 2.27, "stable_charges": [1, 0], "further_charges_may_be_stable": true, "transition_levels": [{"charges": "+1/0", "above_valence_band_eV": null, "below_conduction_band_eV": null}], "formation_energy_with_fermi_level_at_valence_band_top_eV": {"+1": -1.87, "0": null}, "formation_energy_with_fermi_level_in_mid_gap_eV": -0.74, "growth_for_these_energies": {"chemical_potentials_from_elements_at_0_K_eV": {"Gd": -8.12, "Ca": -5.58}, "in_equilibrium_with": ["solid CaCu₃O₄ from the Materials Project", "solid Ca₂CuO₃ from the Materials Project", "solid GdCu₂O₄ from the Materials Project"]}}, "structure": {"origin_choice": 2, "cell": {"a": 5.706, "c": 9.391}, "sites": [["Ca", "4a", 0, 0.25, 0.125], ["Cu", "8d", 0, 0, 0.5], ["O", "16f", 0.1423, 0.0246, 0.3257]], "relaxed_in": "r²SCAN", "starting_structure": "a calculated one from the Materials Project"}, "ground_state": {"method": "r²SCAN", "program": "our DFT code", "energy_above_hull_meV_per_atom": 0, "magnetic_order": "none"}, "notes_on_the_results": {"notes": ["Aligned by the mean electrostatic potential, HSE06's valence-band top lies 0.99 eV below r²SCAN's, and its conduction-band bottom 0.36 eV above r²SCAN's, whose gap is 0.91 eV with the supercell's settings. Unless it is said below, a deep level stays put while those edges move, so its depth changes by that edge's shift.", "The formation energies and levels are from single points in our DFT code with r²SCAN, at the same k-point, on the structures that VASP relaxed: the perfect cell's and the defect's at a charge of +1. The elements' energies are our DFT code's too, as the chemical potentials are. The structures, the spins, the orbitals that decide which states count and the band masses are VASP's. So are r²SCAN's own gap and band edges above. In our DFT code, Gd's seven 4f electrons are in the valence, with their spins parallel to any others.", "The level (+1/0) isn't settled: at a charge of 0, no state was found that holds its electron, but with a calculated band mass of 2.7 free-electron masses that would be bound too tightly for a hydrogen-like model. It isn't known whether the defect can turn negative.", "At a charge of +1, it has 8 O at 2.37 to 2.41 Å, where Ca had 8 O at 2.42 to 2.46 Å.", "By these energies the crystal can't form from O₂ at 1000 K and 1 bar (−1.10 eV for O), so the growth that needs the least of that gas is taken, whether or not it is the best.", "In VASP the 4f electrons of Gd are held in the core, so any band edge, level or trapping that they would bring is left out. At a charge of −1 the extra electrons spread widely from each of the search's usual starting structures that settled in PBEsol, whose conduction band lies too low. So four distorted starting structures were relaxed again at a k-point where that band lies 0.21 eV higher. None gave a settled structure with those electrons localised in the gap. A DX centre isn't ruled out.", "These further numbers aren't settled. With a calculated band mass of 2.7 free-electron masses, a hydrogen-like model would bind the electron at a charge of 0 by roughly 0.29 eV, though it doesn't hold for so tight an orbit.", "These numbers aren't settled, and are only for information. With the Fermi level at the valence-band top, the formation energy came out at 0.18 eV or less at a charge of 0. A bound isn't a run's energy, but that of the next charge with a weakly bound carrier added.", "With the Fermi level less than 1.87 eV above the valence-band top its energy is below zero, so it would form until it had pushed the Fermi level back.", "The remaining notes are on the crystal's structure and ground state.", "Learned potentials relaxed some other structures of this formula and put them higher, and DFT didn't calculate them, so one may still be lower."]}, "run_times": {"this_property": ["Our DFT code, r²SCAN single point, 3 runs: from 4 s (14 atoms, 4×4×4 k-mesh) to 48 s (84 atoms, 1 k-point, spin-polarised, charged cell) on 4 vCPUs (AMD EPYC), summing to 74 s.", "Our DFT code, HSE06 single point with band energies (14 atoms, 5×5×5 k-mesh, bands at 2 k-points): 71 s on 16 vCPUs (AMD EPYC).", "Our DFT code, r²SCAN single point with band energies (14 atoms, 5×5×5 k-mesh, bands at 4 k-points): 27 s on 4 vCPUs (AMD EPYC 7571).", "Our DFT code, r²SCAN DFPT Γ-point phonons, permittivity and Born charges with their ground state (14 atoms, 144 k-points, further k-points of its own for the field's response): 92 s on 16 vCPUs (AMD EPYC).", "pydefect, finite-size charge corrections, 9 runs: 2 to 3 s each on 4 vCPUs (AMD EPYC), summing to 22 s.", "Its runs, timed or not, include those on the perfect crystal, and any on an element, but not those behind its hull of competing phases."]}}